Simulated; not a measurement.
{"formula": "La2Pd4Sb3P", "space_group": "P-4m2", "property": "plasma frequency and Fermi velocity", "method": {"name": "r²SCAN", "program": "The DFT code and BoltzTraP2 26.3.1", "known_error": "In our tests on 28 metals, its plasma frequencies missed the measured ones by 13% in the median and were mostly too high, most of all in the magnets Fe and FeSn, at 1.7 and 2.6 times the measured."}, "notes": ["BoltzTraP2 interpolated the bands from 600 irreducible k-points. The sums over the Fermi surface are at 300 K, without spin–orbit coupling. The plasma frequency is Drude's, unscreened. All electrons are taken to have one mean free path λ, which isn't calculated. Correlations that make electrons heavier are left out."], "values": {"plasma_frequency_eV": 3.71, "rms_fermi_velocity_1e5_m_per_s": 6.31, "resistivity_times_mean_free_path_1e-16_ohm_m2": 23.1, "lowest_plasma_frequency_eV": 2.49, "highest_plasma_frequency_eV": 4.2, "resistivity_times_mean_free_path_along_best_axis_1e-16_ohm_m2": 18.0, "resistivity_times_mean_free_path_along_worst_axis_1e-16_ohm_m2": 53.3}, "structure": {"cell": {"a": 4.622, "c": 10.219}, "sites": [["La", "2g", 0, 0.5, 0.2573], ["Pd", "1a", 0, 0, 0], ["Pd", "1b", 0.5, 0.5, 0], ["Pd", "2g", 0, 0.5, 0.6097], ["Sb", "1c", 0.5, 0.5, 0.5], ["Sb", "2g", 0, 0.5, 0.8668], ["P", "1d", 0, 0, 0.5]], "relaxed_in": "r²SCAN", "starting_structure": "a calculated one from the Alexandria database"}, "ground_state": {"method": "r²SCAN", "program": "dft", "energy_above_hull_meV_per_atom": 46, "magnetic_order": "none"}, "notes_on_the_results": {"notes": ["The plasma frequency is 4.20 eV in the ab plane and 2.49 along c, with a root mean square of 3.71. On their own k-mesh, these sums have 0.29 states per eV and atom at the Fermi level.", "The resistivity times λ is 18.0 × 10⁻¹⁶ Ω m² in the ab plane and 53.3 along c, with a harmonic mean of 23.1."]}, "run_times": {"this_property": ["r²SCAN single point with band energies (10 atoms, 196 k-points, bands at 50 k-points): 34 s on 4 vCPUs (AMD EPYC).", "r²SCAN single point with band energies, 6 runs (10 atoms, 196 k-points): from 14 s (bands at 105 k-points) to 39 s (bands at 320 k-points) on 16 vCPUs (AMD EPYC), summing to 2.9 min.", "BoltzTraP2, band interpolation and Boltzmann transport, 4 runs (10 atoms): from 3 s (6 bands, 105 irreducible k-points) to 7 s (7 bands, 600 irreducible k-points) on 4 vCPUs (AMD EPYC), summing to 19 s.", "Together these used 50 vCPU-minutes."]}}